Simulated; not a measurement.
{"formula": "Fe12O13", "space_group": "P1", "property": "lattice thermal conductivity", "of": {"temperature_K": 300}, "method": {"name": "the phonons' Boltzmann equation with three-phonon, four-phonon and isotope scattering but none by spins, and wave-like tunnelling between branches, on forces from r²SCAN+U", "program": "The DFT code, phono3py 4.13 and FourPhonon 1.3, with our own scripts for the force constants", "known_error": "In our test of r²SCAN near 300 K on 44 crystals that are bonded in three dimensions, it lay typically 13% above single crystals' measured values and 50% above polycrystals', and one in ten was off by a factor of 2. None of those was a metal or a magnet, or held hydrogen."}, "notes": ["The conductivity is a mean over directions, for the perfect lattice as it is at 0 K, whether or not that survives to this temperature.", "The force constants were fitted to the forces in 140 randomly displaced supercells, with Born charges found by perturbation theory with PBEsol+U, on the crystal as relaxed in that, with a U of 3.5 eV on Fe.", "The forces are those of the antiferromagnetic state that was calculated, at 0 K. Heat that the spins carry is left out, and so is their scattering of phonons. That scattering would lower the lattice's part, above all where the spins are disordered. In our test at 300 K, MnF₂, MnO and MnTe, and NiO and Fe₂O₃ with a U, came out at 0.7 to 1.4 times their measured conductivities, but Cr₂O₃ at 3.4 times.", "The strongest bonds set the cubic forces' share, which says little of a loosely held atom.", "The carriers' medians are weighted by the heat that each mode carries, and that of the free path needn't be the product of the other two. These medians follow whichever modes still carry the heat, so more scattering can raise them.", "Branches are counted from the lowest at each wavevector.", "The phonons' mesh has 245 wavevectors, and a listed mode's share of the heat is that of all its equivalent wavevectors together. The modes nearest Γ also stand for the longer waves that the mesh misses, so their shares, and those of the lowest frequencies, depend on the mesh.", "Tunnelling between branches is in the conductivity, and is left out of the shares of the heat and of the medians.", "This cell is nearly made up of copies of a smaller one, whose branches it folds together, so tunnelling's share isn't settled. In our test, on structures that a learned potential relaxed and with its forces, practically pure MgO, Si and AlN in cells of 16 to 64 atoms got 11 to 25% less conductivity than in their own cells, and up to 22% of it counted as tunnelling, against under 1%.", "An element's sites are numbered in the order in which the structure lists them.", "The heat capacity and the diffusivity too are the vibrations' alone.", "Wavevectors q are in the reciprocal axes of the conventional cell.", "The remaining notes are on the crystal's structure and ground state.", "In our tests on oxides, the gap in r²SCAN with a U missed measured ones by 0.5 eV on average, and was about as often too wide as too narrow.", "r²SCAN+U can choose the wrong magnetic order, or give one to a crystal that really has none.", "With a U, an order of the d orbitals can distort a crystal far more than it really does."], "caution": "Some of these results are doubtful; see the notes after them.", "structure": {"cell": {"a": 6.776, "b": 6.827, "c": 6.834, "alpha": 107.2, "beta": 107.36, "gamma": 107.53}, "sites": [["Fe", "1a", 0, 0, 0], ["Fe", "1a", 0.0563, 0.6989, 0.2252], ["Fe", "1a", 0.1455, 0.3839, 0.4502], ["Fe", "1a", 0.2279, 0.0791, 0.6751], ["Fe", "1a", 0.3179, 0.7745, 0.9189], ["Fe", "1a", 0.3955, 0.4783, 0.1472], ["Fe", "1a", 0.4749, 0.164, 0.3726], ["Fe", "1a", 0.5412, 0.8455, 0.5858], ["Fe", "1a", 0.6141, 0.5452, 0.8328], ["Fe", "1a", 0.6907, 0.2227, 0.0649], ["Fe", "1a", 0.847, 0.6369, 0.5278], ["Fe", "1a", 0.9263, 0.3083, 0.7537], ["O", "1a", 0.0454, 0.3387, 0.0867], ["O", "1a", 0.1361, 0.0648, 0.3274], ["O", "1a", 0.1979, 0.7221, 0.5755], ["O", "1a", 0.2834, 0.4331, 0.801], ["O", "1a", 0.343, 0.1141, 0.0407], ["O", "1a", 0.3943, 0.8178, 0.2581], ["O", "1a", 0.4953, 0.4923, 0.4793], ["O", "1a", 0.5582, 0.188, 0.6964], ["O", "1a", 0.6636, 0.9051, 0.9264], ["O", "1a", 0.725, 0.5464, 0.1689], ["O", "1a", 0.8016, 0.2975, 0.4363], ["O", "1a", 0.9145, 0.9682, 0.674], ["O", "1a", 0.9534, 0.671, 0.8847]], "relaxed_in": "r²SCAN+U (U = 2.5 eV on Fe)", "starting_structure": "a calculated one from the Materials Project"}, "values": {"conductivity_W_per_m_K": 4.4, "conductivity_by_axis_W_per_m_K": {"a": 4.5, "b": 4.4, "c": 4.0}, "principal_conductivities_W_per_m_K": [4.0, 4.5, 4.6], "isotopically_pure_conductivity_W_per_m_K": 4.4, "conductivity_in_100_nm_grains_W_per_m_K": 3.4, "conductivity_by_axis_within_one_100_nm_grain_W_per_m_K": {"a": 3.5, "b": 3.3, "c": 3.2}, "frequency_below_which_heat_is_carried_in_100_nm_grains_cm-1": {"50%": 74, "90%": 185}, "percent_of_heat_by_the_lowest_three_branches_in_100_nm_grains": 81, "lattice_thermal_diffusivity_mm2_per_s": 1.3, "isochoric_heat_capacity_MJ_per_m3_K": 3.3, "heat_carriers": {"median_free_path_nm": 32, "median_speed_km_per_s": 3.2, "median_lifetime_ps": 8.2, "percent_of_heat_capacity_that_carries_half_the_heat": 0.57}, "frequency_below_which_heat_is_carried_cm-1": {"50%": 69, "90%": 140}, "percent_of_heat_by_frequency_cm-1": {"0 to 50": 24, "50 to 75": 36, "75 to 100": 19, "100 to 125": 9, "125 to 150": 2, "150 to 175": 1, "175 to 200": 2, "200 to 225": 2, "over 225": 4}, "percent_of_heat_by_branch": {"1": 36, "2": 22, "3": 28, "4": 2, "5": 1, "6": 1, "7 to 75": 11}, "modes_that_carry_the_most_heat": [{"branch": 3, "at": "q = (1/7, −1/7, 0)", "equivalent_wavevectors": 2, "frequency_cm-1": 57, "speed_km_per_s": 6.4, "lifetime_ps": 14, "percent_of_heat": 3.3}, {"branch": 3, "at": "q = (1/7, 0, −1/5)", "equivalent_wavevectors": 2, "frequency_cm-1": 69, "speed_km_per_s": 6.1, "lifetime_ps": 9.0, "percent_of_heat": 2.5}, {"branch": 1, "at": "q = (0, 1/7, 0)", "equivalent_wavevectors": 2, "frequency_cm-1": 26, "speed_km_per_s": 3.2, "lifetime_ps": 42, "percent_of_heat": 2.5}, {"branch": 1, "at": "q = (0, 0, 1/5)", "equivalent_wavevectors": 2, "frequency_cm-1": 36, "speed_km_per_s": 3.1, "lifetime_ps": 35, "percent_of_heat": 2.5}, {"branch": 3, "at": "q = (0, 1/7, 0)", "equivalent_wavevectors": 2, "frequency_cm-1": 54, "speed_km_per_s": 6.6, "lifetime_ps": 9.8, "percent_of_heat": 2.5}, {"branch": 3, "at": "q = (1/7, 0, 0)", "equivalent_wavevectors": 2, "frequency_cm-1": 56, "speed_km_per_s": 6.8, "lifetime_ps": 9.1, "percent_of_heat": 2.4}, {"branch": 2, "at": "q = (1/7, 0, 0)", "equivalent_wavevectors": 2, "frequency_cm-1": 28, "speed_km_per_s": 3.4, "lifetime_ps": 33, "percent_of_heat": 2.2}, {"branch": 3, "at": "q = (1/7, 1/7, −1/5)", "equivalent_wavevectors": 2, "frequency_cm-1": 80, "speed_km_per_s": 6.0, "lifetime_ps": 8.3, "percent_of_heat": 1.9}], "heat_capacity_weighted_anharmonic_linewidth_percent_of_frequency": 3.5, "cubic_forces_at_classical_thermal_displacements_percent_of_harmonic": 19, "four_phonon_percent_of_heat_carrying_phonons_scattering": 5, "tunnelling_percent_of_conductivity": null}, "ground_state": {"method": "r²SCAN+U", "program": "dft", "energy_above_hull_meV_per_atom": 31, "magnetic_order": "antiferromagnetic"}, "notes_on_the_results": {"notes": ["Those differ slightly, which adds to the error of any difference between the runs, and can by itself fail a check.", "The direction of the lowest principal value lies 11° from c.", "The conductivity would be 4% higher without four-phonon scattering, and unchanged in the relaxation-time approximation.", "Our own correction for the longest sound waves, which phono3py's mesh samples poorly, gives 14% of the conductivity.", "The grains' walls are taken to scatter every phonon. The conductivity in grains includes 0.84 W/(m K) of tunnelling, which was calculated again with the walls' scattering added to the modes' widths. The values by axis within one grain include tunnelling.", "Tunnelling isn't calculated again for the mean values without four-phonon scattering and with one isotope of each element, but is held at 0.84 W/(m K).", "By the fitted force constants, the lowest optical mode at Γ is 123 cm⁻¹, with 93% of its kinetic energy on Fe (23% on Fe10 and 21% on Fe2); and the lowest mode of the waves that double the cell, at q = (0, 0, 1/2), is 78 cm⁻¹, moving the atoms mostly along a, with 81% of its kinetic energy on Fe (12% on Fe5 and 12% on Fe12) and 19% on O. A mode can be low because its atoms are heavy, so these shares needn't show which atom is held most loosely.", "A separate calculation of its harmonic spectrum, by frozen waves, found no imaginary mode at its own wavevectors.", "The remaining notes are on the crystal's structure and ground state.", "The crystal's relaxation began in space group R-3 with 25 atoms in the primitive cell, and didn't keep that symmetry.", "The lowest calculated mixture of competing phases rests on the fitted energy of Fe, with which that metal's compounds are usually off by 0.1 eV for each of its atoms, and seldom by over 0.3. Alloys and other metal-rich compounds of Fe are left out in r²SCAN+U, and one of them might lower the mixture."]}, "run_times": {"this_property": ["Drawing of randomly displaced supercells: 12 s on 4 vCPUs (AMD EPYC).", "r²SCAN+U single point, 143 runs (spin-polarised): from 2.5 min (150 atoms, 4 k-points) to 31 min (200 atoms, 2×2×2 k-mesh) on 16 vCPUs, summing to 28 h.", "r²SCAN+U single point (250 atoms, 2×2×2 k-mesh, spin-polarised): 14 min on 32 vCPUs (Intel Xeon).", "r²SCAN+U single point (200 atoms, 4 k-points, spin-polarised): 52 min on 32 vCPUs (Intel Xeon).", "r²SCAN+U single point, with its SCF unconverged, 2 runs (250 atoms, 4 k-points, spin-polarised): 95 min to 5.8 h each on 32 vCPUs.", "r²SCAN+U single point, out of memory (250 atoms, 4 k-points, spin-polarised): 22 s on 32 vCPUs (Intel Xeon).", "PBEsol+U single point, 2 runs (50 atoms, 3×3×3 k-mesh, spin-polarised): 29 to 37 s each on 16 vCPUs (AMD EPYC).", "PBEsol+U search for the lowest filling of the orbitals (50 atoms, 8 k-points, spin-polarised, light settings): 2.7 min on 4 vCPUs (AMD EPYC).", "PBEsol+U relaxation, 2 runs (50 atoms, spin-polarised): 1.9 min (3×3×3 k-mesh, 9 steps) and 3.7 min (90 k-points, 2 steps) on 16 vCPUs (AMD EPYC).", "PBEsol+U single point with band energies, 2 runs (50 atoms, 90 k-points, spin-polarised): 4.2 min (bands at 60 k-points) and 5.2 min (bands at 90 k-points) on 16 vCPUs (AMD EPYC).", "PBEsol+U DFPT permittivity and Born charges with their ground state (50 atoms, 48 k-points, 4×4×4 k-mesh for the field's response in a reduced basis, spin-polarised): 41 min on 32 vCPUs (Intel Xeon).", "phono3py and FourPhonon, phonon Boltzmann transport with three-phonon scattering and randomly sampled four-phonon processes, after a fit of force constants to given forces (25 atoms, 245 three-phonon q-points): 95 min on 16 vCPUs (Intel Xeon).", "Together these used 775 vCPU-hours."]}}